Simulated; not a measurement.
{"formula": "RhAsSe", "space_group": "P2_13", "property": "elastic stiffness", "method": {"name": "r²SCAN, from the stresses under strains of about 1% with the atoms relaxed, at 0 K", "program": "dft", "known_error": "In our tests of r²SCAN on semiconductors and insulators without moments, the bulk modulus was typically 6% from the measured one (167 crystals), and the shear modulus 4%, mostly too high (57)."}, "notes": ["The constants are the independent ones, in Voigt's notation.", "The first three moduli are a polycrystal's, as Hill's means of Reuss's and Voigt's bounds, and they give the sound speeds and the Debye temperature. The hydrostatic bulk modulus is a single crystal's, in the limit of zero pressure. The minimum conductivity is Cahill's estimate of what vibrations alone would carry in the same solid fully disordered, at high temperature, and isn't the crystal's.", "An elastically stable crystal can still have unstable vibrations."], "values": {"bulk_modulus_GPa": 143, "shear_modulus_GPa": 92.3, "young_modulus_GPa": 228, "poisson_ratio": 0.23, "elastically_stable": true, "elastic_constants_GPa": {"C11": 305, "C12": 62.0, "C44": 76.7}, "density_g_per_cm3": 8.02, "hydrostatic_bulk_modulus_GPa": 143, "bulk_modulus_bounds_GPa": [143, 143], "shear_modulus_bounds_GPa": [89.9, 94.6], "universal_anisotropy_index": 0.26, "bulk_over_shear_modulus": 1.55, "young_moduli_along_x_y_z_GPa": [284, 284, 284], "linear_compressibilities_along_x_y_z_per_TPa": [2.33, 2.33, 2.33], "longitudinal_sound_speed_km_per_s": 5.76, "transverse_sound_speed_km_per_s": 3.39, "mean_sound_speed_km_per_s": 3.76, "debye_temperature_K": 429, "minimum_lattice_thermal_conductivity_W_per_m_K": 1.0}, "measured": ["Measured on RhAsSe (pyrite-type derivative): density 8.16 g/cm³ (298 K, X-ray density).", "Measured on RhAsSe (pyrite type, Pa-3): density 8.16 g/cm³ (298 K, X-ray density)."], "structure": {"cell": {"a": 5.969}, "sites": [["Rh", "4a", 0.005, 0.005, 0.005], ["As", "4a", 0.6182, 0.6182, 0.6182], ["Se", "4a", 0.3828, 0.3828, 0.3828]], "relaxed_in": "r²SCAN", "starting_structure": "a calculated one from the Materials Project"}, "ground_state": {"method": "r²SCAN", "program": "dft", "energy_above_hull_meV_per_atom": 10, "magnetic_order": "none"}, "notes_on_the_results": {"notes": ["The remaining notes are on the crystal's structure and ground state.", "The crystal lies 10 meV per atom above another structure of this formula, one from Alexandria in space group Pca2_1.", "At its size, the gap in r²SCAN is typically 20 to 40% too narrow, by our tests, and can be under half the real one."]}, "run_times": {"this_property": ["r²SCAN relaxation in a fixed cell for the elastic constants, 2 runs (12 atoms, 5×5×5 k-mesh, 4 steps): 78 to 90 s each on 4 vCPUs (Intel Xeon 6975P-C)."]}}